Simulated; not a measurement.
{"formula": "Ag2CdSnSe3S", "space_group": "Cm", "property": "electric field gradients and quadrupole couplings", "method": {"name": "r²SCAN+rVV10", "program": "dft", "known_error": "In our tests on 74 crystals, 83 quadrupole couplings of various elements lay typically 10% from the measured ones, and within 25% four times in five, though small ones can be far off."}, "notes": ["The gradients are for atoms at rest. Vzz is the tensor's principal value of largest size. A coupling is the size of eQVzz/h, for the isotope's tabulated quadrupole moment Q (Stone, IAEA, INDC(NDS)-0833, 2021). A site's number counts its element's sites in the structure's order.", "Spin–orbit coupling is left out, which can move the gradients at and beside Sn. In our tests it moved some heavy elements' by next to nothing, and Bi's in Bi₂Se₃ by over half.", "The remaining notes are on the crystal's structure and ground state.", "The ground state's two gaps alone don't show whether spin–orbit coupling has inverted the bands.", "r²SCAN+rVV10 puts Cu's and Ag's filled d levels too high, so such a compound's gap is typically 0.6 to 1.1 eV too narrow, and can close."], "values": {"sites": {"Ag": {"Vzz_1e21_V_per_m2": -4.45, "asymmetry": 0.38}, "Cd": {"Vzz_1e21_V_per_m2": 3.53, "asymmetry": 0.38}, "Sn": {"Vzz_1e21_V_per_m2": -0.66, "asymmetry": 0.68}, "Se1": {"Vzz_1e21_V_per_m2": 25.7, "asymmetry": 0.38}, "Se2": {"Vzz_1e21_V_per_m2": 26.7, "asymmetry": 0.54}, "S": {"Vzz_1e21_V_per_m2": 10.7, "asymmetry": 0.42, "Vzz_axis": "towards a neighbouring Sn", "isotope": "33S", "quadrupole_coupling_size_MHz": 18.0, "highest_NQR_line_MHz": 9.25}}}, "structure": {"cell": {"a": 8.291, "b": 8.4, "c": 7.368, "beta": 123.91}, "sites": [["Ag", "4b", 0, 0.2329, 0], ["Cd", "2a", 0.497, 0, 0.4807], ["Sn", "2a", 1.0028, 0, 0.487], ["Se", "2a", 0.6323, 0, 0.2278], ["Se", "4b", 0.1203, 0.2435, 0.7353], ["S", "2a", 0.1244, 0, 0.2531]], "relaxed_in": "r²SCAN+rVV10", "starting_structure": "a calculated one from the Open Quantum Materials Database"}, "ground_state": {"method": "r²SCAN+rVV10", "program": "dft", "energy_above_hull_meV_per_atom": 18, "magnetic_order": "none"}, "notes_on_the_results": {"notes": ["By Löwdin's projections, S's p orbital along the axis of Vzz holds 1.41 electrons, and the two across it 1.74 each on average. These counts move charge from anions to cations, so they compare only between sites with like neighbours, and to about 0.03 electron. They can explain a change of tens of percent in a gradient, but no smaller one."]}, "run_times": {"this_property": ["r²SCAN+rVV10 single point with electric field gradients (8 atoms, 180 k-points): 49 s on 4 vCPUs (AMD EPYC).", "r²SCAN+rVV10 single point (8 atoms, 180 k-points): 23 s on 4 vCPUs (AMD EPYC).", "Together these used 4.8 vCPU-minutes."]}}